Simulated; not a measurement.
{"formula": "SrGeRuO5", "space_group": "C2/c", "property": "band gap", "method": {"name": "HSE06, without phonons or spin–orbit coupling", "program": "dft", "known_error": "In our one test on a magnet of a 4d or 5d metal HSE06's gap was about 2 eV wider than the measured one, and in 44 magnetic insulators of 3d metals it missed by 0.7 eV on average."}, "notes": ["Whether the gap is direct is judged in the zone of the magnetic cell, which is twice as large as the crystal's primitive cell and folds its bands.", "An atomic sphere holds only a third to three quarters of a 4d or 5d ion's spin.", "The remaining notes are on the crystal's structure and ground state.", "r²SCAN can choose the wrong magnetic order, or give one to a crystal that really has none."], "caution": "Some of these results are doubtful; see the notes after them.", "values": {"band_gap_eV": 2.0, "gap_type": "direct", "least_direct_gap_eV": 2.0, "sizes_of_the_largest_moments_within_atomic_spheres_μB": {"Ru": 0.97}}, "structure": {"cell": {"a": 6.83, "b": 9.164, "c": 7.175, "beta": 113.78}, "sites": [["Sr", "4e", 0, 0.3362, 0.25], ["Ge", "4e", 0, 0.6902, 0.25], ["Ru", "4a", 0, 0, 0], ["O", "4e", 0, 0.0543, 0.25], ["O", "8f", 0.1064, 0.2061, 0.6067], ["O", "8f", 0.1878, 0.4298, 0.9231]], "relaxed_in": "r²SCAN", "starting_structure": "a calculated one from the Alexandria database"}, "ground_state": {"method": "r²SCAN", "program": "dft", "energy_above_hull_meV_per_atom": 18, "band_gap_eV": 0.48, "magnetic_order": "antiferromagnetic"}, "notes_on_the_results": {"notes": ["HSE06 can hold up moments and open a false gap in a compound of a 4d or 5d metal that is really a metal, as many ruthenates and molybdates are.", "The remaining notes are on the crystal's structure and ground state.", "The ground state leaves out spin–orbit coupling, which is strong on Ru, and can change or remove the moments, and with them the order and any gap."]}, "run_times": {"this_property": ["HSE06 single point with band energies (32 atoms, 3×3×3 k-mesh, bands at 9 k-points, spin-polarised): 2.5 min on 16 vCPUs (AMD EPYC)."]}}